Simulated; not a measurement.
{"formula": "KGaPaCl6", "space_group": "P-31c", "property": "magnetic ordering temperature, exchange couplings and magnons", "method": {"name": "r²SCAN+rVV10 fit to collinear orders' energies, with a classical Monte Carlo", "program": "The DFT code and UppASD 6.0.2", "known_error": "Our tests had too few crystals with such spins to give its error."}, "notes": ["These values belong to the calculated collinear order, which may well not be the real one, and another order would have others.", "The couplings are from the energies of collinear orders, with the relaxed crystal held. 9 runs were made, in cells of up to 36 atoms. The k-meshes have 9 to 18 points.", "The remaining notes are on the crystal's structure and ground state.", "Few compounds of Pa have been made, so a missing competing phase is likelier than usual.", "A partly filled 5f shell has several states in r²SCAN, and a calculation can end in one that is up to 0.1 eV per atom above the lowest, with another gap and another ranking of the magnetic orders.", "r²SCAN puts the filled 5f levels of protactinium too high and the empty ones too low, so the real gap may be much wider than r²SCAN's, as it was by 1.5 to 2 eV in our tests of three dioxides.", "With spin–orbit coupling a gap in r²SCAN+rVV10 is usually too narrow, so it needn't be nearer the real one than the gap without.", "r²SCAN+rVV10 can choose the wrong magnetic order, or give one to a crystal that really has none."], "caution": "Some of these results are doubtful; see the notes after them.", "structure": {"cell": {"a": 7.43, "c": 12.184}, "sites": [["K", "2b", 0, 0, 0], ["Ga", "2c", "1/3", "2/3", 0.25], ["Pa", "2d", "2/3", "1/3", 0.25], ["Cl", "12i", 0.0322, 0.3764, 0.6282]], "relaxed_in": "r²SCAN+rVV10", "starting_structure": "a calculated one from the Alexandria database"}, "values": {"curie_temperature_K": null}, "ground_state": {"method": "r²SCAN+rVV10", "program": "dft", "energy_above_hull_meV_per_atom": 70, "magnetic_order": "ferromagnetic", "kind_of_order_is_decided_in_this_method": false}, "notes_on_the_results": {"notes": ["Because of the f moments of Pa, none of the figures below is given as a value.", "They are fitted to E = −Σ J e·e over pairs of unit vectors, so a positive J favours parallel spins. There are 2 couplings, out to 7.5 Å, which take in those of longer bonds. The fit misses the energies by 0.00 meV per spin, where those energies span 0.02 meV per spin. The spins are Pa 1.0 μB, by the orders' net moments. Spin–orbit coupling is left out, and the functional describes the f moments of Pa badly, so what follows may be far from the truth.", "No coupling reaches 0.01 meV, so its spins are as good as free, and there are no values.", "The remaining notes are on the crystal's structure and ground state.", "The ground state's moments on protactinium are the spins alone, without the orbital moments that spin–orbit coupling brings. The real moments on protactinium, and their order, may be quite different, or they may vanish.", "The magnetic order is undecided, since the lowest states are too close to rank with confidence. The spins lie 7.4 Å or more apart and hardly couple, so they would be paramagnetic at all but the lowest temperatures."]}, "run_times": {"this_property": ["r²SCAN+rVV10 single point, 2 runs (18 atoms, 18 k-points, spin-polarised): 40 to 44 s each on 4 vCPUs (Intel Xeon).", "r²SCAN+rVV10 single point, 7 runs (36 atoms, spin-polarised): from 11 s (9 k-points) to 33 s (12 k-points) on 16 vCPUs, summing to 2.7 min.", "Together these used 49 vCPU-minutes."]}}